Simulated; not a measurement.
{"formula": "BaSn2F6", "space_group": "C2/c", "property": "Seebeck coefficient against doping and temperature", "of": {"carriers": "electrons"}, "method": {"name": "Boltzmann equation at a constant relaxation time, on HSE06's bands with spin–orbit coupling, as our own script fitted them to its levels and r²SCAN's", "program": "The DFT code and BoltzTraP2 26.3.1", "known_error": "In our only tests with gaps over 1 eV in r²SCAN, on three oxides and TiCoSb, whose gaps reach 2.2 eV, it fell short of all 14 measured coefficients, typically by a third."}, "notes": ["BoltzTraP2 interpolated the bands from 265 k-points that symmetry leaves distinct, and misses further points near the edges by about 2 meV.", "Each mass is that of one parabolic band with as many electrons and the same conductivity or Seebeck coefficient.", "The values without an axis are for grains of all orientations side by side. In so low a symmetry the axes are the conductivity's principal ones, which are found anew at each doping and temperature.", "While one sign of carrier conducts, the coefficient depends on how the relaxation time changes with energy, and not on its length. The second set of values has scattering in proportion to the density of states, which in doped crystals missed measurements by more, nearly always falling short, and sometimes had the wrong sign.", "The highest power factor is sought among the dopings of 10¹⁷ to 10²¹ per cm³ that give the coefficient the carriers' own sign, and leave the Fermi level within 0.5 eV of the gap.", "Doping only moves the Fermi level in the static crystal's bands, which is crude at 10²¹ per cm³. Phonon drag and polarons are left out, and whether the crystal can be so doped or so heated isn't calculated.", "The remaining notes are on the crystal's structure and ground state.", "The gap of a halide in r²SCAN is typically 25 to 35% too narrow, by our tests."], "structure": {"cell": {"a": 11.934, "b": 8.185, "c": 8.412, "beta": 126.37}, "sites": [["Ba", "4e", 0, 0.1396, 0.25], ["Sn", "8f", 0.1615, 0.4064, 0.7434], ["F", "8f", 0.0866, 0.3648, 0.1184], ["F", "8f", 0.14, 0.0066, 0.6082], ["F", "8f", 0.1941, 0.3821, 0.5268]], "relaxed_in": "r²SCAN", "starting_structure": "a calculated one from the Alexandria database"}, "values": {"net_doping_per_cm3": [1e+18, 1e+19, 1e+20, 1e+21], "seebeck_coefficient_microvolt_per_K": {"300 K": [-639, -441, -248, -81], "600 K": [-714, -516, -318, -127], "900 K": [-748, -549, -351, -154]}, "seebeck_coefficient_with_scattering_by_density_of_states_microvolt_per_K": {"300 K": [-573, -376, -190, -64], "600 K": [-676, -478, -283, -111], "900 K": [-724, -526, -329, -141]}, "seebeck_coefficient_by_axis_microvolt_per_K": {"best conducting": {"300 K": [-639, -441, -248, -78], "600 K": [-710, -511, -314, -120], "900 K": [-740, -542, -344, -145]}, "second": {"300 K": [-645, -447, -255, -84], "600 K": [-717, -518, -321, -126], "900 K": [-748, -550, -351, -153]}, "third": {"300 K": [-627, -430, -238, -82], "600 K": [-719, -521, -325, -143], "900 K": [-763, -565, -367, -174]}}, "conductivity_over_relaxation_time_1e18_per_ohm_m_s": {"300 K": [0.024, 0.24, 2.3, 19], "600 K": [0.019, 0.19, 1.9, 17], "900 K": [0.016, 0.16, 1.6, 15]}, "conductivity_over_relaxation_time_by_axis_1e18_per_ohm_m_s": {"best conducting": {"300 K": [0.032, 0.31, 3.1, 25], "600 K": [0.025, 0.25, 2.5, 21], "900 K": [0.021, 0.21, 2.1, 18]}, "second": {"300 K": [0.025, 0.25, 2.5, 22], "600 K": [0.022, 0.22, 2.1, 19], "900 K": [0.019, 0.19, 1.8, 16]}, "third": {"300 K": [0.014, 0.14, 1.3, 10], "600 K": [0.011, 0.11, 1.1, 9.6], "900 K": [0.0099, 0.099, 0.98, 9.1]}}, "fermi_level_above_the_conduction_band_bottom_eV": {"300 K": [-0.13, -0.07, 0.0, 0.1], "600 K": [-0.31, -0.19, -0.07, 0.08], "900 K": [-0.52, -0.34, -0.16, 0.05]}, "conductivity_mass_in_electron_masses": {"300 K": [1.2, 1.2, 1.2, 1.5], "600 K": [1.5, 1.5, 1.5, 1.7], "900 K": [1.7, 1.7, 1.7, 1.9]}, "seebeck_mass_in_electron_masses": {"300 K": [3.1, 3.1, 3.1, 2.8], "600 K": [2.8, 2.8, 2.7, 2.4], "900 K": [2.4, 2.4, 2.4, 2.1]}, "highest_power_factor_over_relaxation_time_1e10_W_per_m_K2_s": {"300 K": 18, "600 K": 30, "900 K": 36}, "doping_at_that_power_factor_per_cm3": {"300 K": 3e+20, "600 K": 5e+20, "900 K": 7e+20}, "seebeck_coefficient_at_that_power_factor_microvolt_per_K": {"300 K": -155, "600 K": -180, "900 K": -187}, "gap_of_these_bands_eV": 4.89}, "ground_state": {"method": "r²SCAN", "program": "dft", "energy_above_hull_meV_per_atom": 0, "magnetic_order": "none"}, "notes_on_the_results": {"notes": ["The bands are r²SCAN's, corrected by a fit to HSE06's own levels at 37 k-points. Near the edges the fit misses a point that is left out of it by about 4 meV, on average.", "The bands have a gap of 4.89 eV, against a gap of 4.25 eV in r²SCAN with spin–orbit coupling.", "Within 0.3 eV of their bottom, the conduction bands have minima at a point near k = (0.02, 0.62, 0.28) (4 valleys). Here k is in the reciprocal axes of the conventional cell. Valleys with a barrier of under 15 meV between them count as one."]}, "run_times": {"this_property": ["r²SCAN+SOC single point with band energies, 6 runs (18 atoms, 36 k-points): from 14 s (bands at 7 k-points) to 61 s (bands at 83 k-points) on 16 vCPUs (AMD EPYC), summing to 4.1 min.", "Gaussian-process model of a hybrid's correction to the bands, 3 runs: 1 to 2 s each on 4 vCPUs (AMD EPYC), summing to 5 s.", "HSE06+SOC single point with band energies, 3 runs (18 atoms, 16 k-points, light settings): from 52 s (bands at 9 k-points) to 72 s (bands at 12 k-points) on 32 vCPUs (AMD EPYC), summing to 3.1 min.", "BoltzTraP2, band interpolation and Boltzmann transport (18 atoms, 9 bands, 265 irreducible k-points): 5 s on 4 vCPUs (AMD EPYC).", "BoltzTraP2, band interpolation and search for valleys (18 atoms, 9 bands, 265 irreducible k-points): 3 s on 4 vCPUs (AMD EPYC).", "Together these used 2.8 vCPU-hours."]}}